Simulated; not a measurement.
{"formula": "Ce2O2Te", "space_group": "I4/mmm", "property": "refractive index and optical absorption", "method": {"name": "r²SCAN by independent particles, moved to HSE06's gap, without excitons, local fields, phonons or spin–orbit coupling", "program": "dft", "known_error": "We have no test on magnets, and in our tests on 54 other crystals with direct gaps over 1.2 eV, it missed the refractive index measured below the gap by 3% on average."}, "notes": ["Spin–orbit coupling, which is left out, splits a partly filled f shell, and may change the gap and this spectrum markedly.", "The onsets share the error of HSE06's gap. We have no test on such magnets, and in our tests on 44 magnetic insulators of 3d metals HSE06 missed the measured gap by 0.7 eV on average.", "The remaining notes are on the crystal's structure and ground state.", "r²SCAN leaves the 4f electron of trivalent Ce at the Fermi level, which can make an insulator a metal. A partly filled 4f shell has several states in r²SCAN, and a calculation can end in one that is up to 0.1 eV per atom above the lowest.", "The ground state's two gaps alone don't show whether spin–orbit coupling has inverted the bands.", "Beside the open 4f shell of trivalent Ce, Eu or Yb, the gap in r²SCAN usually opens at the 4f levels, and was 4 to 8 times too narrow in our tests on five oxides.", "r²SCAN can choose the wrong magnetic order, or give one to a crystal that really has none."], "caution": "Some of these results are doubtful; see the notes after them.", "structure": {"cell": {"a": 4.079, "c": 12.968}, "sites": [["Ce", "4e", 0, 0, 0.3414], ["O", "4d", 0, 0.5, 0.25], ["Te", "2a", 0, 0, 0]], "relaxed_in": "r²SCAN", "starting_structure": "a measured one from the Crystallography Open Database"}, "values": {"refractive_index_at_long_wavelengths": 2.34, "electronic_permittivity": 5.47, "refractive_index_at_589_nm": 2.46, "refractive_index_at_589_nm_by_polarisation": {"across c": 2.48, "along c": 2.43}, "birefringence_at_long_wavelengths": 0.08, "birefringence_at_589_nm": 0.073, "abbe_number": null, "onset_of_direct_absorption_at_1_per_μm_eV": 2.73, "onset_above_band_gap_eV": 0.27, "onset_of_direct_absorption_at_10_per_μm_eV": 2.97, "direct_absorption_at_589_nm_per_μm": 0, "efficiency_of_an_ideal_solar_cell_0.5_μm_thick_by_direct_absorption_percent": 7.3}, "measured": ["The measured optical gap is about 2.1 eV, at an unstated temperature, from a diffuse-reflectance Tauc plot, on a powder, taken here to be of the form with space group I4/mmm (Orr et al., Inorganic Chemistry, 2022).", "A measured optical gap includes the effect of vibrations, which usually narrow it, by as much as 1 eV in the widest gaps. The exciton's binding lowers it too, and only some calculations include that. It can lie above a calculated one where the gap is indirect or forbidden, or where it is read from a Tauc plot, which depends on the kind of transition that is assumed."], "ground_state": {"method": "r²SCAN", "program": "dft", "energy_above_hull_meV_per_atom": 0, "magnetic_order": "ferromagnetic", "kind_of_order_is_decided_in_this_method": false}, "notes_on_the_results": {"notes": ["Every transition is moved up by 2.28 eV, which makes the least direct gap 2.70 eV, as in HSE06. The band gap in HSE06 is 2.46 eV, and without phonons nothing is absorbed between the two.", "The transition across r²SCAN's least direct gap, at Γ, is forbidden or nearly so: its Kane energy 2|p|²/m is under 0.01 eV. The first transition at that point whose mean Kane energy is 1 eV or more lies 1.59 eV higher.", "Some polarisation reaches 1 per μm at 2.72 eV, and at 2.84 eV all of them do, a spread of 0.12 eV. By axis, it is first reached at 2.76 eV across c and 2.72 eV along c.", "Up to 10 eV, the mean ε₂, smoothed, has 5 peaks, of which the lowest in energy and the most prominent are 2.3 at 3.2 eV, 6.9 at 6.8 eV, 7.5 at 7.4 eV and 8.1 at 8.5 eV.", "The mean index rises by 0.1455 from 656 to 486 nm, for an Abbe number of 10.1, which doesn't count, since the crystal absorbs at or near those wavelengths.", "Sunlight (AM1.5G) offers 6.7 mA/cm² above the band gap of 2.46 eV, of which a film 500 nm thick on a mirror, with no reflection at its front, absorbs 3.7 by direct transitions. With only the radiative loss of a perfect absorber with that gap, a film's efficiency would be 7.3%. That is as uncertain as the absorption near the edge.", "The shift exceeds the gap that it corrects, so the strength of the absorption near the edge is uncertain. Where that absorption is strong, the index is uncertain too, even at long wavelengths. In a magnet one shift for all transitions is crude, and those within an ion's own shell, which colour many such crystals, are missing. Its magnetic order, with its orbitals, has less symmetry than the given structure, and so adds to any difference between polarisations. Domains, or warmth, would average that part out. If p, d or f levels of Te form a band edge, spin–orbit coupling mixes them, which can brighten a weak or forbidden transition, though not one that parity forbids, and can shrink the spread between polarisations. r²SCAN misplaces the f levels of Ce, so the transitions from or to them are unreliable.", "The order of its spins splits polarisations that the given structure makes alike, so the spread of the onsets is unsure, and the birefringence may owe something to that order.", "The remaining notes are on the crystal's structure and ground state.", "A distortion to a lower symmetry strains the crystal by up to 0.6% and shifts atoms by up to 0.03 Å, which is averaged out in the structure that is given."]}, "run_times": {"this_property": ["HSE06 single point with band energies (5 atoms, 64 k-points, bands at 4 k-points, spin-polarised): 4.7 min on 16 vCPUs (AMD EPYC).", "r²SCAN single point with independent-particle optics, 2 runs (5 atoms, 405 k-points, spin-polarised): 63 s (1 k-point for the optics, 31 empty bands) and 4.7 min (46 empty bands) on 4 vCPUs (AMD EPYC).", "Together these used 98 vCPU-minutes."]}}